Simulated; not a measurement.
{"formula": "As2OS2", "space_group": "P1", "property": "electric field gradients and quadrupole couplings", "method": {"name": "r²SCAN+rVV10", "program": "our DFT code", "known_error": "In our tests on 74 crystals, 83 quadrupole couplings of various elements lay typically 10% from the measured ones, and within 25% four times in five, though small ones can be far off."}, "notes": ["The gradients are for atoms at rest. Vzz is the tensor's principal value of largest size. A coupling is the size of eQVzz/h, for the isotope's tabulated quadrupole moment Q (Stone, IAEA, INDC(NDS)-0833, 2021). A site's number counts its element's sites in the structure's order.", "The remaining notes are on the crystal's structure and ground state.", "The gap in r²SCAN+rVV10 is typically 20 to 30% too narrow, by our tests."], "caution": "The crystal's structure or ground state is in some doubt; see the notes after the results.", "structure": {"cell": {"a": 4.366, "b": 5.495, "c": 9.51, "alpha": 64.83, "beta": 88.56, "gamma": 90.78}, "sites": [["As", "1a", 0, 0, 0], ["As", "1a", 0.0965, 0.1688, 0.4786], ["As", "1a", 0.6151, 0.3401, 0.215], ["As", "1a", 0.7988, 0.5123, 0.6938], ["O", "1a", 0.2179, 0.308, 0.2747], ["O", "1a", 0.7067, 0.206, 0.4188], ["S", "1a", 0.109, 0.4476, 0.9024], ["S", "1a", 0.168, 0.5624, 0.5065], ["S", "1a", 0.6249, 0.9457, 0.1869], ["S", "1a", 0.6912, 0.063, 0.7906]], "relaxed_in": "r²SCAN+rVV10", "starting_structure": "a calculated one from the Alexandria database"}, "values": {"sites": {"As1": {"Vzz_1e21_V_per_m2": -16.4, "asymmetry": 0.16, "Vzz_axis": "at 49° to its shortest bond (to S)", "isotope": "75As", "quadrupole_coupling_size_MHz": 124, "highest_NQR_line_MHz": 62.0}, "As2": {"Vzz_1e21_V_per_m2": -22.8, "asymmetry": 0.54, "Vzz_axis": "at 59° to its shortest bond (to O)", "isotope": "75As", "quadrupole_coupling_size_MHz": 171, "highest_NQR_line_MHz": 89.6}, "As3": {"Vzz_1e21_V_per_m2": -23.1, "asymmetry": 0.49, "Vzz_axis": "at 59° to its shortest bond (to O)", "isotope": "75As", "quadrupole_coupling_size_MHz": 174, "highest_NQR_line_MHz": 90.3}, "As4": {"Vzz_1e21_V_per_m2": -16.2, "asymmetry": 0.19, "Vzz_axis": "at 50° to its shortest bond (to S)", "isotope": "75As", "quadrupole_coupling_size_MHz": 122, "highest_NQR_line_MHz": 61.3}, "O1": {"Vzz_1e21_V_per_m2": 12.1, "asymmetry": 0.76, "isotope": "17O", "quadrupole_coupling_size_MHz": 7.48, "highest_NQR_line_MHz": 2.06}, "O2": {"Vzz_1e21_V_per_m2": 11.9, "asymmetry": 0.74, "isotope": "17O", "quadrupole_coupling_size_MHz": 7.34, "highest_NQR_line_MHz": 2.03}, "S1": {"Vzz_1e21_V_per_m2": -17.9, "asymmetry": 0.36, "isotope": "33S", "quadrupole_coupling_size_MHz": 30.1, "highest_NQR_line_MHz": 15.4}, "S2": {"Vzz_1e21_V_per_m2": -16.1, "asymmetry": 0.5, "isotope": "33S", "quadrupole_coupling_size_MHz": 27.1, "highest_NQR_line_MHz": 14.1}, "S3": {"Vzz_1e21_V_per_m2": -15.0, "asymmetry": 0.6, "isotope": "33S", "quadrupole_coupling_size_MHz": 25.2, "highest_NQR_line_MHz": 13.3}, "S4": {"Vzz_1e21_V_per_m2": -17.4, "asymmetry": 0.37, "isotope": "33S", "quadrupole_coupling_size_MHz": 29.2, "highest_NQR_line_MHz": 14.9}}}, "ground_state": {"method": "r²SCAN+rVV10", "program": "our DFT code", "energy_above_hull_meV_per_atom": 52, "magnetic_order": "none"}, "repeats": [{"of": "a calculation of field gradients", "report": ["Electric field gradients at As, by VASP in r²SCAN+rVV10, for the crystal at rest. Vzz is the tensor's principal value of largest size, in 10²¹ V/m², and η its asymmetry. C_Q is the size of eQVzz/h, for ⁷⁵As, which has spin 3/2 and Q = +311 mb. Every atom is held where it was in our DFT code's calculation of the field gradients.", "As1: Vzz = −15.7 at 48° to its shortest bond (to S) and η = 0.17, so ⁷⁵As has C_Q = 118 MHz and its NQR line at 59.1 MHz.", "As2: Vzz = −21.7 at 59° to its shortest bond (to O) and η = 0.53, so ⁷⁵As has C_Q = 163 MHz and its NQR line at 85.3 MHz.", "As3: Vzz = −22.1 at 58° to its shortest bond (to O) and η = 0.47, so ⁷⁵As has C_Q = 167 MHz and its NQR line at 86.3 MHz.", "As4: Vzz = −15.4 at 50° to its shortest bond (to S) and η = 0.20, so ⁷⁵As has C_Q = 116 MHz and its NQR line at 58.4 MHz.", "Of these sites As3 counts, since its gradient is the largest.", "Vzz at other sites: O1 +12.3, O2 +12.1, S1 −17.4, S2 −15.6, S3 −14.5, S4 −16.9.", "In our tests in r²SCAN, gradients of over 10²¹ V/m² differed between the two codes by 2.5% in the median, and by 14% or more at one site in ten.", "The number of sites follows from the structure, which the repeat holds, so it isn't checked."]}], "notes_on_the_results": {"notes": ["By Löwdin's projections, As1's p orbital along the axis of Vzz holds 1.07 electrons, and the two across it 0.79 each on average; As2's p orbital along the axis of Vzz holds 0.99 electrons, and the two across it 0.65 each on average; As3's p orbital along the axis of Vzz holds 0.99 electrons, and the two across it 0.65 each on average. These counts move charge from anions to cations, so they compare only between sites with like neighbours, and to about 0.03 electron. In our tests such counts followed large changes of a gradient, but not always those of about 10%.", "The remaining notes are on the crystal's structure and ground state.", "The crystal's relaxation moved far from the starting structure."]}, "run_times": {"this_property": ["Our DFT code, r²SCAN+rVV10 single point with electric field gradients (10 atoms, 196 k-points): 13 s on 16 vCPUs (AMD EPYC).", "Our DFT code, r²SCAN+rVV10 single point (10 atoms, 196 k-points): 14 s on 16 vCPUs (AMD EPYC).", "Together these used 7.2 vCPU-minutes."]}}